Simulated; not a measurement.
{"formula": "Rb2Sr2(CO3)3", "space_group": "I2_13", "property": "surface energy and band edges", "of": {"face": "(3 1 0)", "terminations": ["2 O (out of 3 O), with CO at 0.18 Å, 2 O (out of 3 O) at 0.36 Å and O at 0.49 Å beneath it as cut", "O (out of 3 O), with O (out of 3 O) at 0.38 Å and O at 0.50 Å beneath it as cut"]}, "method": {"name": "r²SCAN on a slab", "program": "dft"}, "notes": ["The cut isn't flat, but goes round some atoms.", "The slab's two sides differ, so its energy and stress are their means, and any pair of numbers is in the order of the terminations.", "The slab is bare and stoichiometric. A learned potential (PET-OMat) chose its cut.", "The remaining notes are on the crystal's structure and ground state.", "The gap in r²SCAN is typically 20 to 30% too narrow, by our tests."], "caution": "Some of these results are doubtful; see the notes after them.", "structure": {"cell": {"a": 9.836}, "sites": [["Rb", "8a", 0.3106, 0.3106, 0.3106], ["Sr", "8a", 0.0404, 0.0404, 0.0404], ["C", "12b", 0.3413, 0, 0.25], ["O", "12b", 0.4732, 0, 0.25], ["O", "24c", 0.0193, 0.362, 0.2772]], "relaxed_in": "r²SCAN", "starting_structure": "a calculated one from the Materials Project", "slab": {"atoms": 192, "thickness_A": 18.7, "surface_cell": {"a": 9.84, "b": 16.31, "gamma": 107.5}}}, "values": {"mean_surface_energy_J_per_m2": null, "ionisation_energy_eV": null, "electron_affinity_eV": null}, "ground_state": {"method": "r²SCAN", "program": "dft", "energy_above_hull_meV_per_atom": 1, "magnetic_order": "none"}, "notes_on_the_results": {"notes": ["As cut, the slab has an electric field inside, from a polar cut or from charge that passes between its sides, and it wasn't relaxed. Another termination of this face needn't have one. Such a field tilts a slab's levels, and makes its energy depend on its thickness. So its figures are unreliable, and none is given as a value.", "The cut breaks 11.1 Sr–O (2.58 to 2.89 Å), 7.8 Rb–O (2.89 to 2.93 Å) and 3.3 Rb–C (3.13 Å) bonds per nm², besides 3.3 Rb–O (3.50 Å) contacts, for the two new faces together."], "on_the_method": {"known_error": "None applies, since it gives no value."}}, "run_times": {"this_property": ["The learned potential PET-OMat, first guess at the structure, which DFT may not use (32 atoms): 12 s on 4 vCPUs (AMD EPYC).", "The learned potential PET-OMat, screening and relaxations of candidate slabs, 5 runs (at most 128 atoms): from 4.3 min (1 face) to 16 min (7 faces) on 16 vCPUs, summing to 37 min.", "r²SCAN single point, 18 runs: from 15 s (32 atoms, 36 k-points) to 16 min (192 atoms, 24 k-points, cell with vacuum) on 16 vCPUs, summing to 66 min.", "r²SCAN single point, 4 runs (32 atoms): from 48 s (36 k-points) to 60 s (48 k-points) on 4 vCPUs, summing to 3.5 min.", "r²SCAN relaxation in a fixed cell, 2 runs (4 k-points, cell with vacuum): 46 s (96 atoms, 6 steps) and 2.1 min (160 atoms, 7 steps) on 16 vCPUs.", "r²SCAN single point with band energies (160 atoms, 9 k-points, bands at 14 k-points, cell with vacuum): 4.2 min on 16 vCPUs (AMD EPYC).", "r²SCAN single point with band energies (32 atoms, 3×3×3 k-mesh, bands at 1 k-point): 16 s on 4 vCPUs (AMD EPYC).", "HSE06 single point with band energies (32 atoms, 3×3×3 k-mesh, bands at 2 k-points): 35 s on 16 vCPUs (AMD EPYC).", "Together these used 30 vCPU-hours.", "These runs were for 6 cuts of its faces together."]}}